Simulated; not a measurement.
{"formula": "Li2MnF4", "space_group": "P4_322", "property": "magnetic ground state among collinear orders", "method": {"name": "r²SCAN+U (U = 1.7 eV on Mn)", "program": "dft", "known_error": "On oxides and halides with a U in our tests, it told rightly whether a magnet has a net moment or is an antiferromagnet in 158 of 184, missed measured ordered moments by 0.3 μB on average, and gave an order to 10 of 11 that really have none. Its competing phases and elements may have used any of our builds. Put on one zero, their energies agreed within 0.13 meV per atom in nine of ten, but about one magnetic run in fifty ended in another state."}, "notes": ["The moments are spins alone, and a site's is that within a sphere whose radius is about 0.4 of its atom's shortest bond.", "A label such as F1 counts that element's sites, in the structure's order.", "In our tests on five chlorides and bromides, the gap in r²SCAN with a U was up to 1.5 eV too narrow. We have tested no fluoride, whose gap may be several eV too narrow."], "caution": "Some of these results are doubtful; see the notes after them.", "values": {"magnetic_order": "ferromagnetic", "kind_of_order_is_decided_in_this_method": false, "net_moment_μB_per_formula_unit": 5.0, "magnetisation_T": 0.77, "site_moments_μB": {"Mn": 4.21, "F1": 0.03, "F2": 0.06}, "list_of_orders": [{"order": "spins opposed in none of the Mn–Mn pairs at 3.16 Å and all at 4.99 Å", "energy_meV_per_magnetic_atom": -0.2}, {"order": "parallel spins", "energy_meV_per_magnetic_atom": 0}, {"order": "spins opposed in half of the Mn–Mn pairs at 3.16 Å and none at 4.99 Å", "energy_meV_per_magnetic_atom": 0.2}, {"order": "spins opposed in half of the Mn–Mn pairs at 3.16 Å and half at 4.99 Å", "energy_meV_per_magnetic_atom": 0.4}, {"order": "spins opposed in all of the Mn–Mn pairs at 3.16 Å and all at 4.99 Å", "energy_meV_per_magnetic_atom": 0.5}]}, "structure": {"cell": {"a": 6.008, "c": 8.422}, "sites": [["Li", "4a", 0, 0.2113, 0], ["Li", "4c", 0.2508, 0.2508, 0.625], ["Mn", "4b", 0.5, 0.2223, 0], ["F", "8d", 0.0026, 0.2402, 0.7636], ["F", "8d", 0.247, 0.4771, -0.0006]], "relaxed_in": "r²SCAN+U (U = 1.7 eV on Mn)", "starting_structure": "a calculated one from the Alexandria database"}, "ground_state": {"method": "r²SCAN+U", "program": "dft", "energy_above_hull_meV_per_atom": 34}, "notes_on_the_results": {"notes": ["By their coarse meshes of k-points, the list's energies can be several meV off.", "The lowest orders that were compared lie within 1 meV per magnetic atom of each other, so in this method the crystal would order only below about 10 K, if at all, unless other pairs of spins couple more strongly.", "The magnetic order is undecided, since the lowest states are too close to rank with confidence. One of them has opposed spins and no net moment, and the values are for another.", "No state is clearly lower than this one, of those found from seven collinear starts. The list's distances and energies, per Mn, are from rougher runs with fewer k-points, on the structure relaxed from parallel spins. With the full k-points, and relaxed only where that promised a gain, the best other state lies 0.2 meV per Mn lower. That is so slight that parallel spins are shown by convention. The gap depends on the order: in r²SCAN+U and on the same k-points, another state, with opposed spins and no net moment, has a gap that is 0.34 eV wider. In the rougher runs, an opposed order at +0.5 meV per Mn has a gap in r²SCAN+U that is 0.48 eV wider than parallel spins'. The list leaves out further states, from +0.4 up."]}}